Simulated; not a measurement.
{"property": "cleavage", "host": "CuAl2", "host_structure": "C16", "plane": "(0 0 1)", "series": ["The cleavage of C16 CuAl2", "The cleavage of C16 crystals on (0 0 1)"], "definition": "The work of separation is the energy to part the crystal at a cut, per unit area, and so is the sum of the two new faces' energies. The rigid one moves the two sides apart with no atom relaxed, and the traction is its slope with the opening. The cut is the one with the lowest relaxed work that was found in the plane's own cell, and the lowest work also counts any wider cell that was searched. Griffith's toughness is the stress intensity at which a sharp mode-I crack on this plane releases the lowest work, by anisotropic elasticity in plane strain. It is given as a range over the directions of the crack's front. It leaves out lattice trapping and plastic flow, so a ductile metal's real toughness is far higher. The z axis is the plane's normal, so a slab's upper face is (0 0 1).", "method": "r²SCAN in VASP 6.6.1 (a patched build), on 42 atoms that are 16.8 Å thick, in a cell of 5.99 × 5.99 Å, with about 12.5 Å of vacuum once they're apart. The learned potential PET-MAD ranked 15 cuts of the plane's own cell, and searched the lowest for other forms, in 148 relaxations from shakes and bursts of heat. No wider cell was searched. r²SCAN then relaxed the starts that are listed, and every value and structure here is DFT's. No atom was added or removed, and a reconstruction of a longer period would be missed. Proposed forms in which a layer peels off were left out, since in a metastable crystal they begin another phase. So were clean faces on which the search's heat or hard shakes had put an atom on another element's site, or sunk one metal below another, which takes diffusion. The slab's middle, with 12 of its atoms, was held as in the crystal. The rest was relaxed on 16 k-points, and the energy is on 49 k-points, with Methfessel–Paxton smearing of 0.2 eV and, where its faces differ, a dipole correction. A relaxation had that only if the slab has a gap and its two vacuum levels differ by over 1 eV. The closed cell has the same points in the plane, and its cut was opened by lengthening its third vector, with fewer points along that as it opens, which can move the curve's tail by up to 3% of the work. All values are from plane waves to 600 eV and the PAW datasets Cu_GW and Al. Stresses were corrected for the basis's Pulay stress. The clean cells were run without spin. PBEsol, RPBE and r²SCAN+rVV10 repeated the key energies, and the traction at r²SCAN's peak, as single points on its structures, strained to their own lattices, but for r²SCAN+rVV10, which is on r²SCAN's. The other functionals had the starting moments of r²SCAN's magnetic states, and tried no others. Bader's charges are from critic2. Neighbours are listed out to 3.11 Å, or to 1.22 times the nearest one's distance if that is more, and gaps are those on the k-mesh. There is no spin–orbit coupling, zero-point motion or temperature.", "known_errors": "The main method missed its check against published measurements, most of them taken from abstracts or at second hand: Griffith's toughness was off by 64% (1.3 MPa√m) at the median of 12 measured planes of metallic crystals, and too low in 9, as plastic flow adds to the real one, and the order was right in 60% of the pairs whose measurements differ by over 30%. The plane of lowest toughness was one that is seen to cleave most readily in 36 of 47 crystals. In a sample of planes, a finer k-mesh or a thicker slab moved the work by under 1%, but by 3% where a face reconstructs deeply. Single points in a second code, our DFT code, on the same structures gave most works within 2%, and all within about 4%. With dispersion a slab still attracts its images: twice the vacuum raised such functionals' works by up to 0.013 J/m², which is 3% of a layered crystal's. A harder search of the wider cells was then added wherever a wider form competes, except in metallic elements, but such a plane may have a still lower one. The traction is that of the cut of the lowest rigid work, and on the learned potential another cut's peak is over 10% lower in 4% of planes.", "rigid_work_of_separation_J_per_m2": {"r2SCAN": 3.19, "PBEsol": 3.29, "RPBE": 2.54, "r2SCAN+rVV10": 3.57}, "relaxed_work_of_separation_J_per_m2": {"r2SCAN": 2.85, "PBEsol": 3.04, "RPBE": 2.28, "r2SCAN+rVV10": 3.25}, "agreement_on_the_lowest_work": "The methods span 0.97 J/m², or 34% of their mean size.", "peak_traction_GPa": {"r2SCAN": 19.0, "PBEsol": 18.2, "RPBE": 15.0, "r2SCAN+rVV10": 19.7}, "agreement_on_the_traction": "The methods span 4.7 GPa, or 26% of their mean size.", "opening_at_the_peak_r2SCAN_ang": 0.52, "Griffith_toughness_r2SCAN_MPa_sqrt_m": [0.65, 0.65], "stiffness_along_the_normal_r2SCAN_GPa": 204, "cut": {"bonds_broken_in_the_cell": "2 Cu–Cu of 2.40 Å, 8 Cu–Al of 2.55 Å, 4 Al–Al of 2.85 Å, 8 Al–Al of 3.07 Å", "outermost_atoms": "2 Cu on the upper face and 4 Al on the lower", "gap_between_its_atomic_planes_ang": 1.2, "bonds_broken_per_nm2": 61.4, "rigid_work_per_broken_bond_r2SCAN_eV": 0.32}, "perfect_crystal_r2SCAN": {"space_group": "I4/mcm (140)", "conventional_cell_to_which_the_indices_refer": {"a_ang": 5.986, "c_ang": 4.807}, "atoms": [{"element": "Al", "neighbours_ang": "4 Cu at 2.551, 1 Al at 2.700, 2 Al at 2.850, 4 Al at 3.069", "bader_charge_e": 1.03}, {"element": "Cu", "neighbours_ang": "2 Cu at 2.403, 8 Al at 2.551", "bader_charge_e": -2.06}]}, "rigid_opening_r2SCAN": {"columns": ["opening_ang", "energy_J_per_m2", "traction_GPa"], "rows": ["0 | 0.0 | 0.14", "0.15 | 0.089 | 10.6", "0.3 | 0.297 | 16.3", "0.45 | 0.566 | 18.7", "0.52 | 0.7 | 19.0", "0.6 | 0.852 | 18.7", "0.8 | 1.209 | 16.9", "1.05 | 1.6 | 14.5", "1.4 | 2.055 | 11.5", "1.9 | 2.533 | 7.52", "2.6 | 2.9 | 3.53", "3.6 | 3.107 | 1.04", "apart | 3.188 | –"]}, "starts_on_the_coarser_mesh_r2SCAN": [{"start": "the rigid cut", "cut": {"bonds_broken_in_the_cell": "2 Cu–Cu of 2.40 Å, 8 Cu–Al of 2.55 Å, 4 Al–Al of 2.85 Å, 8 Al–Al of 3.07 Å", "outermost_atoms": "1 Cu on both faces", "shape": "it shares one atomic plane's atoms between the sides"}, "work_J_per_m2": 3.05}, {"start": "the rigid cut", "cut": {"bonds_broken_in_the_cell": "2 Cu–Cu of 2.40 Å, 8 Cu–Al of 2.55 Å, 4 Al–Al of 2.85 Å, 8 Al–Al of 3.07 Å", "outermost_atoms": "2 Al on both faces", "shape": "it shares one atomic plane's atoms between the sides"}, "work_J_per_m2": 2.91}, {"start": "the rigid cut", "work_J_per_m2": 2.98}, {"start": "the potential's lowest", "cut": {"bonds_broken_in_the_cell": "2 Cu–Cu of 2.40 Å, 8 Cu–Al of 2.55 Å, 4 Al–Al of 2.85 Å, 8 Al–Al of 3.07 Å", "outermost_atoms": "2 Al on both faces", "shape": "it shares one atomic plane's atoms between the sides"}, "work_J_per_m2": 2.91}, {"start": "the potential's lowest", "work_J_per_m2": 2.85, "ended": "as the one given"}, {"start": "a shake of the best", "work_J_per_m2": 2.85}], "relaxed_slab_r2SCAN": {"work_function_eV": {"upper_face": 4.38, "lower_face": 3.95}, "outermost_atoms_of_the_upper_face": [{"element": "Cu", "depth_ang": 0.0, "moved_outwards_ang": 0.21, "moved_sideways_ang": 2.99, "neighbours_ang": "1 Al at 2.446, 2 Al at 2.478, 1 Al at 2.510, 1 Cu at 2.844", "bader_charge_e": -1.08}, {"element": "Cu", "depth_ang": 0.08, "moved_outwards_ang": 0.13, "moved_sideways_ang": 0.05, "neighbours_ang": "2 Al at 2.400, 2 Al at 2.439, 1 Cu at 2.580, 1 Cu at 2.844", "bader_charge_e": -1.24}, {"element": "Al", "depth_ang": 1.17, "moved_outwards_ang": 0.24, "moved_sideways_ang": 0.74, "neighbours_ang": "1 Cu at 2.439, 1 Cu at 2.489, 1 Cu at 2.510, 1 Cu at 2.600, 1 Al at 2.808, 1 Al at 2.943, 1 Al at 2.964, 1 Al at 3.022, 1 Al at 3.043", "bader_charge_e": 1.1}, {"element": "Al", "depth_ang": 1.19, "moved_outwards_ang": 0.22, "moved_sideways_ang": 0.76, "neighbours_ang": "1 Cu at 2.439, 2 Cu at 2.482, 1 Cu at 2.601, 1 Al at 2.799, 1 Al at 2.943, 1 Al at 2.956, 2 Al at 3.038", "bader_charge_e": 1.11}, {"element": "Al", "depth_ang": 1.2, "moved_outwards_ang": 0.21, "moved_sideways_ang": 0.84, "neighbours_ang": "1 Cu at 2.398, 1 Cu at 2.446, 1 Cu at 2.483, 1 Cu at 2.595, 1 Al at 2.777, 1 Al at 2.818, 1 Al at 2.964, 1 Al at 3.022", "bader_charge_e": 1.13}], "outermost_atoms_of_the_lower_face": [{"element": "Al", "depth_ang": 0.0, "moved_outwards_ang": -0.24, "moved_sideways_ang": 0.05, "neighbours_ang": "2 Cu at 2.453, 1 Al at 2.590, 1 Al at 2.737, 2 Al at 2.893", "bader_charge_e": 0.81}, {"element": "Al", "depth_ang": 0.0, "moved_outwards_ang": -0.24, "moved_sideways_ang": 0.06, "neighbours_ang": "2 Cu at 2.455, 1 Al at 2.590, 1 Al at 2.734, 2 Al at 2.893", "bader_charge_e": 0.78}, {"element": "Cu", "depth_ang": 0.94, "moved_outwards_ang": 0.03, "moved_sideways_ang": 0.0, "neighbours_ang": "4 Al at 2.451, 1 Cu at 2.451, 4 Al at 2.592", "bader_charge_e": -2.55}, {"element": "Cu", "depth_ang": 0.94, "moved_outwards_ang": 0.03, "moved_sideways_ang": 0.01, "neighbours_ang": "1 Cu at 2.446, 4 Al at 2.458, 4 Al at 2.599", "bader_charge_e": -2.49}, {"element": "Al", "depth_ang": 2.22, "moved_outwards_ang": -0.06, "moved_sideways_ang": 0.01, "neighbours_ang": "2 Cu at 2.538, 2 Cu at 2.598, 1 Al at 2.672, 1 Al at 2.734, 1 Al at 2.833, 1 Al at 2.890, 1 Al at 2.900, 2 Al at 3.045", "bader_charge_e": 1.03}], "structure": {"cell_ang": [[5.986, 0.0, 0.0], [0.0, 5.986, 0.0], [0.0, 0.0, 28.1]], "atoms_ang": ["Al -0.919 -2.079 6.494", "Al 0.918 2.080 6.493", "Al 2.075 -0.917 6.490", "Al -2.086 0.919 6.492", "Cu 2.992 -2.989 7.426", "Cu -0.006 0.001 7.425", "Al 2.048 -5.037 8.710", "Al 3.932 -0.946 8.711", "Al 5.037 -3.935 8.709", "Al 0.946 -2.051 8.710", "Cu 5.985 -5.987 9.871", "Cu 2.994 -2.993 9.877", "Al 5.031 -8.022 11.089", "Al 6.940 -3.950 11.088", "Al 8.020 -6.941 11.087", "Al 3.951 -5.030 11.087", "Cu 8.979 -8.979 12.258", "Cu 5.986 -5.986 12.258", "Al 8.024 -11.017 13.460", "Al 9.933 -6.940 13.460", "Al 11.017 -9.933 13.460", "Al 6.940 -8.024 13.460", "Cu 11.971 -11.971 14.662", "Cu 8.979 -8.979 14.662", "Al 11.017 -14.010 15.863", "Al 12.926 -9.933 15.863", "Al 14.010 -12.926 15.863", "Al 9.933 -11.017 15.863", "Cu 14.963 -14.966 17.010", "Cu 11.971 -11.970 17.059", "Al 14.009 -16.994 18.210", "Al 15.916 -12.938 18.204", "Al 16.995 -15.922 18.203", "Al 12.924 -14.008 18.187", "Cu 17.957 -17.945 19.541", "Cu 14.956 -14.969 19.420", "Al 16.558 -19.514 20.856", "Al 19.416 -16.462 20.906", "Al 19.376 -19.484 20.876", "Al 16.473 -16.482 20.895", "Cu 20.952 -20.900 22.000", "Cu 14.972 -18.058 22.081"]}}, "run_times": ["r²SCAN relaxation of the crystal, in VASP (6 atoms): 330 s on 32 vCPUs (AMD EPYC).", "a search of cuts and their faces on the learned potential PET-MAD, 2 runs (42 atoms): 533 to 710 s each on 16 vCPUs (AMD EPYC, Intel Xeon).", "r²SCAN relaxation of a slab, in VASP, 5 runs (42 atoms): 941 to 2,032 s each on 32 vCPUs (AMD EPYC, Intel Xeon).", "r²SCAN relaxation of a slab, from a shake, in VASP (42 atoms): 1,742 s on 32 vCPUs (Intel Xeon).", "r²SCAN single point of a slab, in VASP, 5 runs (42 atoms): 391 to 3,159 s each on 32 vCPUs (AMD EPYC, Intel Xeon).", "r²SCAN single point of the closed cell, in VASP (42 atoms): 555 s on 32 vCPUs (AMD EPYC).", "r²SCAN single point of a partly opened cut, in VASP, 11 runs (42 atoms): 330 to 783 s each on 32 vCPUs (AMD EPYC, Intel Xeon).", "PBEsol relaxation of the crystal, in VASP (6 atoms): 41 s on 32 vCPUs (AMD EPYC).", "PBEsol single point of the closed cell, in VASP (42 atoms): 222 s on 32 vCPUs (AMD EPYC).", "PBEsol single point of a slab, in VASP, 2 runs (42 atoms): 384 to 1,240 s each on 32 vCPUs (AMD EPYC, Intel Xeon).", "PBEsol single point of a partly opened cut, in VASP (42 atoms): 213 s on 32 vCPUs (Intel Xeon).", "RPBE relaxation of the crystal, in VASP (6 atoms): 67 s on 32 vCPUs (AMD EPYC).", "RPBE single point of the closed cell, in VASP (42 atoms): 259 s on 32 vCPUs (AMD EPYC).", "RPBE single point of a slab, in VASP, 2 runs (42 atoms): 422 to 892 s each on 32 vCPUs (AMD EPYC, Intel Xeon).", "RPBE single point of a partly opened cut, in VASP (42 atoms): 208 s on 32 vCPUs (Intel Xeon).", "r²SCAN+rVV10 single point of the closed cell, in VASP (42 atoms): 463 s on 32 vCPUs (AMD EPYC).", "r²SCAN+rVV10 single point of a slab, in VASP, 2 runs (42 atoms): 1,560 to 1,857 s each on 32 vCPUs (AMD EPYC).", "r²SCAN+rVV10 single point of a partly opened cut, in VASP (42 atoms): 632 s on 32 vCPUs (AMD EPYC).", "r²SCAN phonons and stiffness of the unstrained crystal, in VASP (24 atoms): 1,826 s on 32 vCPUs (Intel Xeon)."]}